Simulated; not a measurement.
{"material": "amorphous SiO₂/largely crystalline HfO₂ with an oxide layer of 75% Ce and 25% Tc", "family": "dipole layers between amorphous silica and largely crystalline hafnia", "design": {"dopant": "Ce", "codopant": "Tc", "share": 25}, "added_cations_1e14_per_cm2": {"Ce": 5.44, "Tc": 1.81}, "method": "Learned potentials made this structure. NEP89 quenched the two films, and PET-MAD relaxed them, and then, with every mass set to 25 u, melted the middle of the stack at 5000 K, held it at 3200 K for 4.5 ps, cooled it to 1400 K in 9 ps and then to 100 K, and relaxed it. r²SCAN at 500 eV (PAW, Γ point, dipole correction) then relaxed it for up to 12 steps, towards 0.12 eV/Å. Atoms tagged 0 stayed where the potentials put them, and those tagged 2 moved as one body. The undoped stacks' and crystalline oxides' values were calculated beforehand in the DFT code, with the same PAW files. A threshold shift is the vacuum step of a blank, which is the same stack with a layer of HfO₂, less this stack's. In trials with Tc alone, no chain of bonds joined the silica to the hafnia in 8 of 11 cells. The shift of such a cell is that of two separate faces with the oxide between them, and not of a bonded gate stack.", "check_against_measurements": "This method missed its check: for six elements, differences between mean shifts were 0.32 V off, where 0.25 was allowed and predicting no change gives 0.44. That supports a large change's direction, and not its size. The other quantities are unchecked. No measured shift was compared for Ce. No measured shift was compared for Tc.", "limits": "There is no silicon channel, gate metal or fixed charge, and the layer was put at the interface by hand. The potentials have no explicit long-range electrostatics. PET-MAD's energies favour large dipoles more than r²SCAN's do, so it probably exaggerates differences between layers. The slab's free faces can set its gap. The melt's height is fixed by an assumed volume for each oxide, which the added thickness mostly repeats.", "note": "This is one small glass. Its step scatters from glass to glass by 0.6 to 1.2 V, depending on the layer, so only the mean of many is a prediction. A state's shares are as the DFT code divides it among the atoms, and another division would give other shares.", "zero_of_the_shifts": "The blank only adds HfO₂ to HfO₂, which should shift nothing, yet its vacuum step lies 0.26 ± 0.05 V from that of the stack with no layer, for an unknown cause. So the zero of these shifts is unsure by about that much, and those from the blank were mostly more negative than the measured ones.", "threshold_shift_of_all_cells_V": {"mean": -0.52, "standard_error": 0.061, "cells": 114, "mean_from_the_stack_with_no_layer": -0.253}, "r2SCAN": {"vacuum_step_hafnia_less_silica_eV": -1.385, "slab_gap_eV": 1.04, "highest_filled_state_shares": {"O": 0.95, "Si": 0.0, "Hf": 0.05, "Ce": 0.0, "Tc": 0.0}, "lowest_empty_state_shares": {"O": 0.06, "Si": 0.0, "Hf": 0.0, "Ce": 0.91, "Tc": 0.03}, "threshold_shift_V": -0.135, "largest_force_left_eV_per_angstrom": 0.104, "dopants": {"Ce": {"effective_coordination_number": 4.61, "oxygen_bond_angstrom": 2.224, "share_of_its_oxygens_on_Si": 0.39, "share_of_its_oxygens_on_Hf": 0.39}, "Tc": {"effective_coordination_number": 3.91, "oxygen_bond_angstrom": 1.721, "share_of_its_oxygens_on_Si": 0.12, "share_of_its_oxygens_on_Hf": 0.12}}, "Si_O_Si_bridges": 41, "oxygens_on_one_Si": 14, "O_O_bonds": 0}, "structure_from_the_learned_potentials": {"cell_angstrom": [10.5, 10.5, 30.0], "elements": "O Si O Si O O O Si O O Si Si O O Si Si O Si O Si O O O O O O Si O O Si Si O Si O O O O O O O O O Si O Si Si Si Si O O O O O O O O Si Si O O O O Si Si O O Si O O O O Si O O Hf O Hf O O O O O O O Hf Hf O Hf O O O O O O O O O O O Hf O Hf O O O Hf Hf O Hf O Hf O O O O Hf O O O O O Hf Hf Hf O Hf O Hf O O O O O Hf Hf O Hf Hf Hf O Hf O Hf O O O Ce O O O O O Ce Ce O O O O Ce O O O O O O Tc O O Ce Tc Ce", "tags": "100110101110011100010110001110011100100000011001011110001000101100111110121121111111111222122111222222212111222122212121222111112221211222211122111111111111111111111111111", "positions_angstrom": [[8.215, 0.365, 17.499], [8.084, 5.656, 6.433], [2.458, 1.23, 7.63], [9.959, 0.441, 14.368], [4.164, 6.257, 9.808], [4.621, 7.228, 5.338], [2.442, 2.87, 9.721], [8.967, 0.831, 7.018], [9.959, 3.388, 12.514], [5.553, 0.507, 11.598], [2.898, 3.2, 11.237], [7.81, 8.662, 6.635], [7.625, 8.585, 8.268], [9.351, 4.008, 9.667], [3.132, 6.26, 11.062], [6.899, 9.53, 9.364], [8.011, 5.58, 8.062], [2.859, 3.557, 5.6], [8.404, 7.239, 6.106], [5.224, 7.176, 13.204], [5.014, 1.647, 7.076], [5.918, 5.466, 17.529], [6.49, 6.366, 12.655], [6.356, 9.006, 6.003], [0.539, 3.223, 7.798], [4.599, 8.04, 7.802], [5.787, 2.036, 11.076], [7.681, 9.493, 12.534], [0.99, 6.714, 15.943], [5.016, 5.669, 5.752], [3.93, 6.607, 8.228], [7.781, 0.261, 9.994], [1.234, 7.38, 9.073], [2.618, 4.78, 11.437], [9.648, 1.973, 6.069], [4.716, 5.544, 7.33], [9.7, 9.072, 10.653], [10.43, 6.488, 8.786], [6.643, 5.344, 5.668], [5.637, 10.237, 8.592], [2.336, 6.854, 7.986], [2.965, 3.714, 7.212], [6.07, 1.26, 8.223], [0.502, 1.725, 14.449], [6.19, 9.554, 11.927], [10.417, 3.417, 6.279], [4.815, 8.59, 6.272], [9.243, 9.194, 12.209], [9.85, 0.458, 8.312], [8.619, 6.238, 10.69], [5.261, 8.783, 13.001], [4.452, 2.866, 11.542], [1.854, 7.141, 10.585], [3.967, 4.629, 5.006], [7.546, 1.38, 7.576], [0.984, 8.976, 8.878], [8.275, 1.544, 16.438], [3.644, 0.997, 6.488], [3.87, 9.921, 6.057], [9.304, 4.615, 6.049], [6.25, 8.661, 10.566], [1.226, 3.705, 5.297], [9.115, 5.589, 9.283], [0.775, 2.982, 13.357], [8.76, 9.914, 6.23], [3.258, 1.998, 5.241], [10.485, 10.072, 9.566], [7.2, 2.638, 11.585], [5.816, 2.245, 9.464], [1.982, 2.499, 12.373], [2.806, 9.43, 15.167], [2.073, 2.758, 8.164], [2.994, 2.622, 19.443], [3.213, 9.102, 23.173], [1.777, 6.564, 17.947], [5.252, 5.305, 20.562], [1.46, 7.988, 23.458], [5.337, 10.449, 21.021], [4.808, 3.941, 14.905], [1.63, 0.314, 21.009], [3.783, 6.712, 12.502], [8.467, 8.014, 21.329], [0.697, 4.828, 18.104], [1.313, 8.06, 21.392], [7.065, 4.607, 21.092], [3.481, 6.389, 20.816], [5.036, 2.618, 21.384], [10.211, 0.075, 24.561], [8.46, 4.173, 24.987], [4.959, 4.172, 24.994], [7.863, 10.444, 20.218], [8.462, 1.367, 24.936], [1.463, 9.427, 24.985], [4.924, 7.814, 21.351], [0.216, 2.398, 19.09], [8.827, 6.018, 14.669], [10.21, 9.103, 23.172], [8.46, 9.425, 24.987], [4.96, 6.615, 24.937], [3.212, 5.322, 24.563], [10.208, 1.325, 22.976], [3.213, 0.072, 24.564], [1.458, 6.616, 24.93], [6.887, 3.441, 19.536], [1.457, 1.368, 24.933], [9.85, 7.666, 15.275], [1.555, 9.216, 19.733], [5.276, 1.606, 19.044], [6.711, 0.073, 24.563], [3.213, 3.853, 23.172], [8.459, 2.737, 23.461], [10.394, 9.65, 15.203], [6.707, 3.854, 23.174], [3.212, 1.326, 22.981], [4.961, 9.424, 24.99], [10.16, 6.745, 20.872], [6.705, 6.576, 22.981], [1.364, 5.561, 20.927], [6.708, 9.104, 23.171], [10.278, 10.173, 19.376], [10.21, 6.575, 22.977], [8.459, 7.988, 23.461], [6.709, 5.322, 24.565], [6.659, 1.538, 20.585], [6.899, 8.306, 18.906], [10.336, 1.322, 20.714], [8.379, 2.583, 21.363], [3.596, 1.028, 20.585], [1.464, 4.174, 24.987], [3.212, 6.576, 22.979], [4.964, 1.366, 24.939], [1.704, 8.886, 17.496], [8.462, 6.614, 24.931], [8.708, 9.226, 18.454], [6.6, 8.853, 20.809], [10.212, 3.851, 23.172], [4.961, 7.986, 23.462], [1.462, 2.737, 23.46], [10.212, 5.322, 24.56], [1.27, 4.122, 14.419], [1.465, 3.878, 19.805], [9.891, 0.094, 12.79], [4.96, 2.736, 23.464], [6.709, 1.328, 22.979], [2.882, 7.604, 19.371], [5.016, 6.833, 14.78], [8.508, 5.624, 12.705], [9.644, 7.897, 13.117], [6.768, 2.328, 16.426], [3.087, 5.145, 19.141], [8.502, 0.965, 14.929], [2.777, 4.113, 16.572], [0.94, 3.066, 16.686], [5.853, 7.266, 16.936], [8.732, 5.41, 20.602], [0.374, 0.882, 10.441], [5.615, 1.496, 14.016], [4.654, 9.454, 17.019], [9.111, 2.135, 10.63], [7.373, 3.66, 13.984], [9.368, 2.693, 16.646], [8.559, 8.072, 16.756], [2.607, 1.073, 16.738], [1.161, 2.751, 21.424], [3.473, 6.716, 16.807], [6.128, 2.872, 14.801], [3.151, 10.281, 19.084], [0.067, 7.576, 19.022], [2.948, 5.615, 15.067], [2.993, 9.891, 16.77], [4.847, 3.67, 18.756]]}, "structure_after_r2SCAN": {"cell_angstrom": [10.5, 10.5, 30.0], "elements": "O Si O Si O O O Si O O Si Si O O Si Si O Si O Si O O O O O O Si O O Si Si O Si O O O O O O O O O Si O Si Si Si Si O O O O O O O O Si Si O O O O Si Si O O Si O O O O Si O O Hf O Hf O O O O O O O Hf Hf O Hf O O O O O O O O O O O Hf O Hf O O O Hf Hf O Hf O Hf O O O O Hf O O O O O Hf Hf Hf O Hf O Hf O O O O O Hf Hf O Hf Hf Hf O Hf O Hf O O O Ce O O O O O Ce Ce O O O O Ce O O O O O O Tc O O Ce Tc Ce", "tags": "100110101110011100010110001110011100100000011001011110001000101100111110121121111111111222122111222222212111222122212121222111112221211222211122111111111111111111111111111", "positions_angstrom": [[7.987, 0.609, 17.362], [8.084, 5.656, 6.433], [2.458, 1.23, 7.63], [9.777, 0.672, 14.329], [4.157, 6.26, 9.809], [4.621, 7.228, 5.338], [2.404, 2.884, 9.73], [8.967, 0.831, 7.018], [9.875, 3.537, 12.511], [5.494, 0.531, 11.557], [2.843, 3.232, 11.245], [7.81, 8.662, 6.635], [7.625, 8.585, 8.268], [9.346, 4.051, 9.697], [3.109, 6.285, 11.042], [6.893, 9.526, 9.36], [8.011, 5.58, 8.062], [2.859, 3.557, 5.6], [8.404, 7.239, 6.106], [5.146, 7.26, 13.187], [5.014, 1.647, 7.076], [5.667, 5.806, 17.447], [6.425, 6.468, 12.667], [6.356, 9.006, 6.003], [0.539, 3.223, 7.798], [4.599, 8.04, 7.802], [5.737, 2.063, 11.06], [7.626, 9.549, 12.544], [0.797, 7.005, 15.896], [5.016, 5.669, 5.752], [3.93, 6.607, 8.228], [7.764, 0.258, 9.996], [1.23, 7.384, 9.06], [2.592, 4.817, 11.435], [9.648, 1.973, 6.069], [4.716, 5.544, 7.33], [9.706, 9.146, 10.675], [10.43, 6.488, 8.786], [6.643, 5.344, 5.668], [5.637, 10.237, 8.592], [2.336, 6.854, 7.986], [2.965, 3.714, 7.212], [6.07, 1.26, 8.223], [0.354, 1.918, 14.462], [6.144, 9.597, 11.907], [10.417, 3.417, 6.279], [4.815, 8.59, 6.272], [9.198, 9.329, 12.203], [9.85, 0.458, 8.312], [8.591, 6.3, 10.667], [5.199, 8.865, 12.994], [4.398, 2.886, 11.532], [1.829, 7.161, 10.578], [3.967, 4.629, 5.006], [7.546, 1.38, 7.576], [0.984, 8.976, 8.878], [8.069, 1.804, 16.329], [3.644, 0.997, 6.488], [3.87, 9.921, 6.057], [9.304, 4.615, 6.049], [6.238, 8.673, 10.57], [1.226, 3.705, 5.297], [9.106, 5.614, 9.282], [0.687, 3.146, 13.362], [8.76, 9.914, 6.23], [3.258, 1.998, 5.241], [10.512, 10.099, 9.56], [7.154, 2.63, 11.59], [5.804, 2.26, 9.451], [1.897, 2.605, 12.409], [2.596, 9.882, 15.16], [2.073, 2.758, 8.164], [2.721, 3.008, 19.4], [2.928, 9.468, 23.088], [1.532, 6.928, 17.893], [4.942, 5.693, 20.48], [1.176, 8.354, 23.373], [5.049, 10.833, 20.949], [4.477, 4.039, 14.825], [1.347, 0.695, 20.93], [3.727, 6.786, 12.472], [8.195, 8.424, 21.229], [0.454, 5.157, 17.982], [1.02, 8.436, 21.302], [6.728, 4.998, 21.024], [3.187, 6.782, 20.751], [4.757, 2.99, 21.298], [9.927, 0.44, 24.476], [8.176, 4.538, 24.902], [4.674, 4.538, 24.91], [7.531, 10.794, 20.063], [8.178, 1.732, 24.851], [1.179, 9.792, 24.9], [4.634, 8.192, 21.258], [-0.012, 2.749, 18.977], [8.682, 6.205, 14.666], [9.926, 9.468, 23.087], [8.175, 9.79, 24.902], [4.676, 6.981, 24.853], [2.928, 5.688, 24.478], [9.924, 1.691, 22.892], [2.928, 0.437, 24.479], [1.173, 6.982, 24.845], [6.594, 3.829, 19.474], [1.172, 1.734, 24.849], [9.625, 7.889, 15.261], [1.266, 9.609, 19.658], [5.001, 1.984, 18.937], [6.427, 0.438, 24.478], [2.929, 4.218, 23.087], [8.175, 3.102, 23.376], [10.125, 9.887, 15.2], [6.422, 4.219, 23.089], [2.928, 1.691, 22.896], [4.677, 9.789, 24.906], [9.858, 7.125, 20.8], [6.421, 6.942, 22.896], [1.046, 5.94, 20.827], [6.424, 9.47, 23.086], [9.974, 10.544, 19.323], [9.926, 6.94, 22.892], [8.175, 8.353, 23.376], [6.425, 5.687, 24.48], [6.382, 1.914, 20.489], [6.608, 8.606, 18.837], [10.045, 1.709, 20.642], [8.133, 2.896, 21.263], [3.314, 1.413, 20.527], [1.179, 4.54, 24.902], [2.928, 6.941, 22.895], [4.68, 1.732, 24.855], [1.444, 9.276, 17.427], [8.178, 6.979, 24.846], [8.454, 9.504, 18.412], [6.305, 9.239, 20.738], [9.928, 4.216, 23.087], [4.676, 8.351, 23.377], [1.178, 3.102, 23.375], [9.927, 5.688, 24.475], [1.14, 4.326, 14.403], [1.193, 4.255, 19.733], [9.756, 0.29, 12.75], [4.676, 3.101, 23.379], [6.425, 1.693, 22.895], [2.596, 7.994, 19.304], [4.868, 6.962, 14.764], [8.461, 5.731, 12.693], [9.627, 8.058, 13.13], [6.555, 2.581, 16.294], [2.786, 5.541, 19.074], [8.315, 1.261, 14.808], [2.617, 4.45, 16.593], [0.703, 3.351, 16.684], [5.622, 7.636, 16.917], [8.403, 5.808, 20.56], [0.4, 0.914, 10.42], [5.458, 1.661, 13.895], [4.43, 9.79, 17.014], [9.078, 2.149, 10.633], [7.06, 3.913, 13.843], [9.136, 2.973, 16.568], [8.277, 8.332, 16.707], [2.405, 1.498, 16.743], [0.856, 3.136, 21.335], [3.257, 7.08, 16.757], [5.871, 3.067, 14.68], [2.878, 10.663, 19.008], [-0.232, 7.947, 18.92], [2.794, 5.886, 15.068], [2.771, 10.296, 16.778], [4.555, 4.04, 18.625]]}, "run_times": ["melt and quench of 2 cells with the learned potential PET-MAD, 64 runs (171 atoms): 2,659 to 7,281 s each on 4 vCPUs (AMD EPYC, Intel Xeon).", "r²SCAN relaxation, 127 runs (171 atoms): 703 to 15,956 s each on 16 vCPUs (AMD EPYC, Intel Xeon).", "HSE06 single point, 4 runs (171 atoms): 905 to 3,491 s each on 16 vCPUs (AMD EPYC, Intel Xeon).", "r²SCAN relaxation, with no result as it passed its time limit: 21,604 s on 16 vCPUs (AMD EPYC)."]}